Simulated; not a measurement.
{"formula": "Li5TaO5", "space_group": "C2/c", "property": "elastic stiffness", "method": {"name": "r²SCAN, from the stresses under strains of about 1% with the atoms relaxed, at 0 K", "program": "dft", "known_error": "In our tests of r²SCAN on semiconductors and insulators without moments, the bulk modulus was typically 6% from the measured one (167 crystals), and the shear modulus 4%, mostly too high (57)."}, "notes": ["The constants are the independent ones, in Voigt's notation, with x along a and y in the plane of a and b.", "The first three moduli are a polycrystal's, as Hill's means of Reuss's and Voigt's bounds, and they give the sound speeds and the Debye temperature. The hydrostatic bulk modulus is a single crystal's, in the limit of zero pressure. The minimum conductivity is Cahill's estimate of what vibrations alone would carry in the same solid fully disordered, at high temperature, and isn't the crystal's.", "An elastically stable crystal can still have unstable vibrations.", "The values leave out spin–orbit coupling.", "The remaining notes are on the crystal's structure and ground state.", "In a wide-gap oxide of Ti, V, Nb, Ta, Mo or W, the gap in r²SCAN is typically 0 to 15% below the measured edge of absorption, by our tests."], "caution": "The crystal's structure or ground state is in some doubt; see the notes after the results.", "values": {"bulk_modulus_GPa": 82.3, "shear_modulus_GPa": 47.6, "young_modulus_GPa": 120, "poisson_ratio": 0.26, "elastically_stable": true, "elastic_constants_GPa": {"C11": 186, "C12": 61.5, "C13": 30.0, "C22": 111, "C23": 61.8, "C33": 142, "C44": 63.5, "C55": 42.7, "C66": 52.5, "C15": 7.4, "C25": 0.9, "C35": -2.0, "C46": 14.8}, "density_g_per_cm3": 4.34, "hydrostatic_bulk_modulus_GPa": 81.7, "bulk_modulus_bounds_GPa": [81.7, 82.9], "shear_modulus_bounds_GPa": [44.4, 50.8], "universal_anisotropy_index": 0.74, "bulk_over_shear_modulus": 1.73, "young_moduli_along_x_y_z_GPa": [151, 71.4, 108], "linear_compressibilities_along_x_y_z_per_TPa": [3.07, 4.94, 4.23], "longitudinal_sound_speed_km_per_s": 5.8, "transverse_sound_speed_km_per_s": 3.31, "mean_sound_speed_km_per_s": 3.68, "debye_temperature_K": 504, "minimum_lattice_thermal_conductivity_W_per_m_K": 1.5}, "structure": {"cell": {"a": 5.664, "b": 9.209, "c": 8.971, "beta": 104.5}, "sites": [["Li", "4e", 0, 0.1703, 0.25], ["Li", "8f", 0.1243, 0.3256, 0.0601], ["Li", "8f", 0.1583, 0.1148, 0.5415], ["Ta", "4e", 0, 0.5875, 0.25], ["O", "4e", 0, 0.3855, 0.25], ["O", "8f", 0.1586, 0.3312, 0.6061], ["O", "8f", 0.1871, 0.1127, 0.0883]], "relaxed_in": "r²SCAN", "starting_structure": "a calculated one from the Materials Project"}, "ground_state": {"method": "r²SCAN", "program": "dft", "energy_above_hull_meV_per_atom": 42, "magnetic_order": "none"}, "notes_on_the_results": {"notes": ["The remaining notes are on the crystal's structure and ground state.", "Another structure of this formula, one from the Materials Project in space group C2/m, lies 38 meV per atom below the crystal."]}, "run_times": {"this_property": ["r²SCAN relaxation in a fixed cell for the elastic constants, 9 runs (22 atoms, 96 k-points): from 10 s (3 steps) to 20 s (5 steps) on 16 vCPUs (AMD EPYC), summing to 2.3 min."]}}